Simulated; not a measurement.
{"formula": "CaUO4", "space_group": "R-3m", "property": "effective masses", "method": {"name": "r²SCAN without spin–orbit coupling or phonons, as the bare bands' conductivity masses, averaged over each edge's carriers at 300 K", "program": "The DFT code and BoltzTraP2 26.3.1"}, "notes": ["A carrier's mass is the harmonic mean over directions.", "The distance to the next band is the least at one k-point, among the states within 0.1 eV of the edge.", "Values are capped at 50 mₑ. A heavier mass is only rough, and the interpolation's noise can make it far too light.", "In reality an actinide's 5f bands are much changed by spin–orbit coupling and by correlation, which are left out, so the figures for any edge that is made of them are only a rough guide.", "Coordinates of k are in the reciprocal axes of the conventional cell.", "The remaining notes are on the crystal's structure and ground state.", "Where empty 5f levels set the gap, that in r²SCAN can be far narrower than a hybrid functional's, and we haven't tested it against measurement.", "With spin–orbit coupling a gap in r²SCAN is usually too narrow, so it needn't be nearer the real one than the gap without."], "caution": "Some of these results are doubtful; see the notes after them.", "values": {"electron_mass_mₑ": 4.1, "electron_masses_by_direction_mₑ": {"in the ab plane": 2.7, "along c": "over 50"}, "electron_density_of_states_mass_mₑ": 14, "effective_density_of_conduction_states_at_300_K_per_cm3": 1.3e+21, "conduction_bottom_at": "zone-boundary point k = (0.5, 0, 0.5)", "distance_to_the_next_conduction_band_eV": 0.09, "hole_mass_mₑ": 2.2, "hole_masses_by_direction_mₑ": {"in the ab plane": 1.8, "along c": 4.4}, "hole_density_of_states_mass_mₑ": 7.7, "effective_density_of_valence_states_at_300_K_per_cm3": 5.3e+20, "valence_top_at": "near k = (0.22, 0, 0.82)", "distance_to_the_next_valence_band_eV": 0.12}, "structure": {"cell": {"a": 3.874, "c": 17.617}, "sites": [["Ca", "3a", 0, 0, 0], ["U", "3b", 0, 0, 0.5], ["O", "6c", 0, 0, 0.137], ["O", "6c", 0, 0, 0.3884]], "relaxed_in": "r²SCAN", "starting_structure": "a calculated one from the Materials Project"}, "ground_state": {"method": "r²SCAN", "program": "dft", "energy_above_hull_meV_per_atom": 0, "magnetic_order": "none"}, "notes_on_the_results": {"notes": ["Electrons, whose edge lies at the zone-boundary point k = (0.5, 0, 0.5): 2.72 mₑ in the ab plane and 1700 along c, with a harmonic mean of 4.08. Their density-of-states mass, with all bands and valleys, is 14.2 mₑ. At the edge's own wavevector, the next band lies 0.18 eV higher. Among the states within 0.1 eV of the edge, that vertical distance falls to about 0.09 eV."], "on_the_method": {"known_error": "We have no test on bands as narrow as its electrons', whose masses depend strongly on the functional, and whose real carriers often hop as small polarons."}}, "run_times": {"this_property": ["r²SCAN single point with band energies, 6 runs (6 atoms, 108 k-points): from 4 s (bands at 2 k-points) to 12 s (bands at 320 k-points) on 4 vCPUs (AMD EPYC), summing to 52 s.", "BoltzTraP2, band interpolation and Boltzmann transport (6 atoms, 6 bands, 594 irreducible k-points): 14 s on 4 vCPUs (Intel Xeon).", "Together these used 4.4 vCPU-minutes."]}}